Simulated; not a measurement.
{"formula": "Lu2WO6", "space_group": "P2/c", "property": "lattice thermal conductivity", "of": {"temperature_K": 600}, "method": {"name": "the phonons' Boltzmann equation with three-phonon, four-phonon and isotope scattering, and wave-like tunnelling between branches, on forces from r²SCAN", "program": "The DFT code, phono3py 4.13 and FourPhonon 1.3, with our own scripts for the force constants", "known_error": "In our test of r²SCAN near 300 K on 7 crystals with such strongly damped phonons, it was typically a factor of 1.4 from the measured value, and mostly too low."}, "notes": ["The conductivity is a mean over directions, for the perfect lattice as it is at 0 K, whether or not that survives to this temperature.", "The force constants were fitted to the forces in 70 randomly displaced supercells, with Born charges found by perturbation theory with r²SCAN.", "The strongest bonds set the cubic forces' share, which says little of a loosely held atom.", "The carriers' medians are weighted by the heat that each mode carries, and that of the free path needn't be the product of the other two. These medians follow whichever modes still carry the heat, so more scattering can raise them.", "Branches are counted from the lowest at each wavevector.", "The phonons' mesh has 135 wavevectors, and a listed mode's share of the heat is that of all its equivalent wavevectors together. The modes nearest Γ also stand for the longer waves that the mesh misses, so their shares, and those of the lowest frequencies, depend on the mesh.", "Tunnelling between branches is in the conductivity, and is left out of the shares of the heat and of the medians.", "The grains' walls are taken to scatter every phonon.", "An element's sites are numbered in the order in which the structure lists them.", "Wavevectors q are in the reciprocal axes of the conventional cell.", "The values leave out spin–orbit coupling.", "The remaining notes are on the crystal's structure and ground state.", "In a wide-gap oxide of Ti, V, Nb, Ta, Mo or W, the gap in r²SCAN is typically 0 to 15% below the measured edge of absorption, by our tests.", "With spin–orbit coupling a gap in r²SCAN is usually too narrow, so it needn't be nearer the real one than the gap without."], "caution": "Some of these results are doubtful; see the notes after them.", "values": {"conductivity_W_per_m_K": 2.8, "conductivity_by_axis_W_per_m_K": {"a": 2.8, "b": 3.0, "c": 2.7}, "principal_conductivities_W_per_m_K": [2.5, 2.9, 3.0], "isotopically_pure_conductivity_W_per_m_K": 2.8, "conductivity_in_100_nm_grains_W_per_m_K": 2.3, "frequency_below_which_heat_is_carried_in_100_nm_grains_cm-1": {"50%": 59, "90%": 234}, "percent_of_heat_by_the_lowest_three_branches_in_100_nm_grains": 57, "lattice_thermal_diffusivity_mm2_per_s": 0.87, "isochoric_heat_capacity_MJ_per_m3_K": 3.21, "heat_carriers": {"median_free_path_nm": 21, "median_speed_km_per_s": 2.7, "median_lifetime_ps": 7.2, "percent_of_heat_capacity_that_carries_half_the_heat": 0.4}, "frequency_below_which_heat_is_carried_cm-1": {"50%": 52, "90%": 145}, "percent_of_heat_by_frequency_cm-1": {"0 to 50": 47, "50 to 100": 35, "100 to 150": 8, "150 to 200": 2, "200 to 250": 0, "250 to 300": 1, "300 to 350": 1, "350 to 400": 1, "over 400": 5}, "percent_of_heat_by_branch": {"1": 19, "2": 27, "3": 19, "4": 4, "5": 9, "6": 2, "7 to 108": 21}, "modes_that_carry_the_most_heat": [{"branch": 3, "at": "q = (0, 1/9, 0)", "equivalent_wavevectors": 2, "frequency_cm-1": 41, "speed_km_per_s": 5.6, "lifetime_ps": 29, "percent_of_heat": 8.3}, {"branch": 3, "at": "q = (1/5, 0, 0)", "equivalent_wavevectors": 2, "frequency_cm-1": 48, "speed_km_per_s": 5.0, "lifetime_ps": 11, "percent_of_heat": 3.6}, {"branch": 2, "at": "q = (1/5, 1/9, 0)", "equivalent_wavevectors": 4, "frequency_cm-1": 35, "speed_km_per_s": 2.9, "lifetime_ps": 20, "percent_of_heat": 3.5}, {"branch": 5, "at": "q = (0, 1/9, 1/3)", "equivalent_wavevectors": 4, "frequency_cm-1": 67, "speed_km_per_s": 4.9, "lifetime_ps": 5.9, "percent_of_heat": 3.4}, {"branch": 3, "at": "q = (0, 0, 1/3)", "equivalent_wavevectors": 2, "frequency_cm-1": 54, "speed_km_per_s": 5.1, "lifetime_ps": 7.4, "percent_of_heat": 2.9}, {"branch": 1, "at": "q = (0, 0, 1/3)", "equivalent_wavevectors": 2, "frequency_cm-1": 30, "speed_km_per_s": 2.9, "lifetime_ps": 22, "percent_of_heat": 2.9}, {"branch": 2, "at": "q = (0, 1/9, 0)", "equivalent_wavevectors": 2, "frequency_cm-1": 21, "speed_km_per_s": 3.0, "lifetime_ps": 35, "percent_of_heat": 2.8}, {"branch": 2, "at": "q = (1/5, 1/9, −1/3)", "equivalent_wavevectors": 4, "frequency_cm-1": 41, "speed_km_per_s": 2.7, "lifetime_ps": 17, "percent_of_heat": 2.8}], "heat_capacity_weighted_anharmonic_linewidth_percent_of_frequency": 4.3, "cubic_forces_at_classical_thermal_displacements_percent_of_harmonic": 19, "four_phonon_percent_of_heat_carrying_phonons_scattering": 9, "tunnelling_percent_of_conductivity": 25}, "structure": {"cell": {"a": 7.536, "b": 5.258, "c": 11.195, "beta": 104.74}, "sites": [["Lu", "2e", 0, 0.1833, 0.25], ["Lu", "2f", 0.5, 0.2395, 0.25], ["Lu", "4g", 0.2963, 0.3167, 0.9213], ["W", "4g", 0.2213, 0.2438, 0.6132], ["O", "4g", 0.012, 0.142, 0.8863], ["O", "4g", 0.1326, 0.3466, 0.4499], ["O", "4g", 0.2105, 0.4827, 0.2291], ["O", "4g", 0.2894, 0.036, 0.7744], ["O", "4g", 0.3476, 0.0332, 0.0696], ["O", "4g", 0.4396, 0.4588, 0.604]], "relaxed_in": "r²SCAN", "starting_structure": "a measured one from the Crystallography Open Database"}, "ground_state": {"method": "r²SCAN", "program": "dft", "energy_above_hull_meV_per_atom": 0, "magnetic_order": "none"}, "notes_on_the_results": {"notes": ["The direction of the lowest principal value lies 37° from the normal to a and b.", "The conductivity would be 7% higher without four-phonon scattering, and unchanged in the relaxation-time approximation.", "Our own correction for the longest sound waves, which phono3py's mesh samples poorly, gives 15% of the conductivity.", "Tunnelling isn't calculated again for the mean values without four-phonon scattering, with one isotope of each element and in grains, but is held at 0.70 W/(m K).", "By the fitted force constants, the lowest optical mode at Γ is 68 cm⁻¹, moving the atoms mostly along a, with 67% of its kinetic energy on Lu (30% on Lu2 and 19% on Lu1) and 26% on W; and the lowest mode of the waves that double the cell, at q = (0, 0, 1/2), is 44 cm⁻¹, with 59% of its kinetic energy on Lu (28% on Lu3 and 17% on Lu1), 28% on W and 13% on O.", "At 600 K its phonons are strongly damped. Heat then also shifts their frequencies, which is left out, and can change the value by a third or more.", "A separate calculation of its harmonic spectrum, by frozen waves, found no imaginary mode at its own wavevectors.", "The remaining notes are on the crystal's structure and ground state.", "Learned potentials relaxed some other structures of this formula and put them higher, and DFT didn't calculate them, so one may still be lower.", "The ground state's band edges weren't searched for again with spin–orbit coupling, so its gap with that may be too wide."]}, "run_times": {"this_property": ["Drawing of randomly displaced supercells: 4 s on 4 vCPUs (AMD EPYC).", "r²SCAN single point, 50 runs: from 23 s (108 atoms, 2 k-points) to 12 min (180 atoms, 6 k-points) on 4 vCPUs, summing to 92 min.", "r²SCAN single point, 21 runs: from 14 s (144 atoms, 2 k-points) to 91 s (180 atoms, 2 k-points) on 16 vCPUs, summing to 12 min.", "r²SCAN single point, 3 runs (180 atoms, 4 k-points): 4 s each on one H100 GPU, summing to 11 s.", "r²SCAN DFPT permittivity and Born charges with their ground state (36 atoms, 24 k-points, further k-points of its own for the field's response): 97 s on 4 vCPUs (AMD EPYC 9R45).", "phono3py and FourPhonon, phonon Boltzmann transport with three-phonon scattering and randomly sampled four-phonon processes, after a fit of force constants to given forces (36 atoms, 135 three-phonon q-points): 18 min on 16 vCPUs (AMD EPYC).", "Together these used 14 vCPU-hours and 11 s of an H100."]}}